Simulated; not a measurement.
{"formula": "MoS2", "space_group": "P6_3/mmc", "property": "a dopant's or impurity's charge states, levels and formation energy", "of": {"defect": "interstitial Cl"}, "series": ["Guests between the atoms in MoS2 (P6_3/mmc)", "Cl between the atoms in different crystals"], "results": {"r²SCAN+rVV10": {"method": {"name": "r²SCAN+rVV10 supercell at one k-point, searched from several starting structures in PBEsol, corrected for its size, and set against HSE06's band edges, with the energies of the states that are stable or nearly so from a larger supercell of 114 atoms at four k-points", "program": "VASP 6.6.1 for the supercells and the alignment of the band edges, and our DFT code for the host's permittivities, gap in HSE06 and competing phases, with our own scripts for the search, the relaxations and the size correction", "known_error": "As it's run here, against 10 measured levels of interstitials (all in Si or Ge), this method was 0.08 eV off on average, or 7% of the gap (18% at worst), where guessing mid-gap is 27% off. Any that it didn't find in the gap (2) count as at its edge. That passed our mark. The tests of the method as it's run here weren't blind: the calculation, and our rules for which values count, were refined after results on those cases had been seen, though nothing was fitted to them. Formation energies were checked only for 8 interstitial 3d metals in Si, and were 0.43 eV (16%) from measured ones on average, and mostly too low.", "formation_energies": "They are VASP's, all lowered by 0.04 eV, which is our DFT code's difference from it on single points at a charge of −1, each with its own elements. That is because VASP's PAW files here are lighter."}, "values": {"host_band_gap_in_HSE06_eV": 1.48, "stable_charges": [1, -1], "transition_levels": [{"charges": "+1/-1", "above_valence_band_eV": 0.55, "below_conduction_band_eV": 0.93}], "formation_energy_with_fermi_level_at_valence_band_top_eV": {"+1": 3.38, "0": 4.37, "-1": 4.47}, "formation_energy_with_fermi_level_in_mid_gap_eV": 3.73, "growth_for_these_energies": {"favours_the_defect": "most", "chemical_potentials_from_elements_at_0_K_eV": {"Cl": -1.2}, "in_equilibrium_with": ["Cl₂ gas at 1000 K and 1 bar"]}}, "bader_charges": {"method": "Bader's partition of r²SCAN+rVV10's density in our DFT code, on VASP's structures and spins, in units of e. They are usually much smaller than formal charges.", "by_the_cell's_charge": {"+1": {"guest": -0.18, "nearest_neighbours": [{"element": "S", "count": 1, "mean_charge": -0.24, "in_the_perfect_crystal": -0.66}]}, "−1": {"guest": -0.45, "nearest_neighbours": [{"element": "S", "count": 6, "mean_charge": -0.6, "in_the_perfect_crystal": -0.66}]}}}, "second_code": {"method": "Our DFT code repeated the stable states in r²SCAN+rVV10 as single points on VASP's structures and spins, with its own PAW files and its own energies of the elements. It then searched each for a lower electronic state, with the spin free and the atoms held. The structures, the band edges, any change in a larger supercell and any hydrogen-like estimate are taken from the first calculation, so those aren't checked.", "levels_above_valence_band": {"(+1/−1)": {"VASP_eV": 0.55, "dft_eV": 0.53, "difference_as_percent_of_the_gap": -1.4}}, "formation_energy_from_the_elements_in_mid_gap": {"VASP_eV": 2.57, "dft_eV": 2.53, "difference_as_percent": -1.5}, "search_by_charge": {"+1": "It found no state more than 0.05 eV lower.", "−1": "It found no state more than 0.05 eV lower."}}}, "HSE06": {"method": {"name": "HSE06 supercell at one k-point, with the atoms relaxed from where r²SCAN+rVV10 left them after a search in PBEsol, and corrected for its size, with r²SCAN+rVV10's changes of energy in a larger supercell of 114 atoms at four k-points", "program": "Our DFT code, after the semilocal runs in VASP 6.6.1, with our own scripts for the search, the relaxations and the size correction", "known_error": "As it's run here, against 9 measured levels of interstitials (all in Si or Ge), this method was 0.13 eV off on average, or 12% of the gap (28% at worst), where guessing mid-gap is 26% off. Any that it didn't find in the gap (2) count as at its edge. That missed our pass mark, since it lacked over a fifth of the levels. It gave no value for 1 more. The tests of the method as it's run here weren't blind: the calculation, and our rules for which values count, were refined after results on those cases had been seen, though nothing was fitted to them."}, "values": {"host_band_gap_eV": 1.35, "stable_charges": [1, -1], "transition_levels": [{"charges": "+1/-1", "above_valence_band_eV": 0.49, "below_conduction_band_eV": 0.86}]}}, "DD-RSH-CAM": {"method": {"name": "DD-RSH-CAM supercell at one k-point, with the atoms relaxed from where r²SCAN+rVV10 left them after a search in PBEsol, and corrected for its size, with r²SCAN+rVV10's changes of energy in a larger supercell of 114 atoms at four k-points", "program": "Our DFT code, after the semilocal runs in VASP 6.6.1, with our own scripts for the search, the relaxations and the size correction", "known_error": "As it's run here, against 9 measured levels of interstitials (all in Si or Ge), this method was 0.23 eV off on average, or 20% of the gap (54% at worst), and mostly too high, where guessing mid-gap is 26% off. Any that it didn't find in the gap (2) count as at its edge. That missed our pass mark, since it lacked over a fifth of the levels. It gave no value for 1 more. The tests of the method as it's run here weren't blind: the calculation, and our rules for which values count, were refined after results on those cases had been seen, though nothing was fitted to them."}, "values": {"host_band_gap_eV": 1.38, "stable_charges": [1, -1], "transition_levels": [{"charges": "+1/-1", "above_valence_band_eV": 0.48, "below_conduction_band_eV": 0.9}]}}}, "agreement": "The functionals r²SCAN+rVV10, HSE06 and DD-RSH-CAM agree that this defect can turn positive (a donor level) or negative (an acceptor level), and that it is stable at a charge of +1 and −1. A level counts here however deep it is, and needn't dope the crystal. The one level that can be compared is (+1/−1): r²SCAN+rVV10, HSE06 and DD-RSH-CAM put it 37%, 36% and 35% of the way up their gaps, and differ by 2% of the gap. These results aren't independent: the hybrids start from r²SCAN+rVV10's structures and spins, or from each other's, and try no other charge, and r²SCAN+rVV10 takes HSE06's band edges.", "formation_energy_from_the_elements_in_mid_gap": {"about": "The guest comes from its element at 0 K, and any atom that it replaces returns to its own, so no compound limits their chemical potentials. The Fermi level is in the middle of HSE06's gap, and each method has its own lowest charge there. The elements have r²SCAN's structures and magnetic orders in each method, but for weak moments and moves worth under 0.05 eV, and any change that r²SCAN found in a larger supercell is added in each. Unless it's noted otherwise, the r²SCAN and rev-vdW-DF2 values are VASP's, shifted by our DFT code's difference from it on single points in r²SCAN. The HSE06 value comes from the same code and supercells as its levels, with no dispersion forces. The rev-vdW-DF2 value comes from single points in VASP on r²SCAN's structures and spins, at each charge within 0.5 eV of the lowest in r²SCAN. HSE06's and rev-vdW-DF2's formation energies haven't been checked against measurements.", "r²SCAN+rVV10": {"program": "VASP, shifted towards our DFT code", "charge": -1, "energy_eV": 2.53}, "HSE06": {"program": "our DFT code", "charge": -1, "energy_eV": 2.88, "by_charge_with_fermi_level_at_valence_band_top_eV": {"+1": 2.58, "−1": 3.56}}, "rev-vdW-DF2": {"program": "VASP, shifted towards our DFT code", "charge": -1, "energy_eV": 2.21}, "agreement": {"on_the_sign": "they agree", "spread_eV": 0.67, "spread_as_percent_of_the_mean_size": 26}}, "explaining_quantities": {"about": "These are for the first supercell, and the charges that came out stable, except those whose energy is only an estimate. Each functional relaxes from the last one's structure, and stops once it's predicted to gain under 8 meV more (16 in r²SCAN, after its first step), so distances may be a few hundredths of an Å off its own minimum, or still the last one's. One k-point can split bonds that should be equal, by as much as 6% for a soft centre in a narrow gap, and so a splitting of that size doesn't show a real distortion. A guest's move off its site may be false too. Orbitals are Kohn–Sham ones at the supercell's one k-point, which misses the band edges, and count from that functional's own valence-band top with no correction for the cell's charge, so they aren't transition levels. The nearest atoms needn't all be bonded.", "host_band_edges_on_r²SCAN+rVV10's_structure_with_the_mean_potentials_aligned": {"r²SCAN+rVV10": {"valence_band_top_eV": 0.0, "conduction_band_bottom_eV": 1.02}, "HSE06": {"valence_band_top_eV": -0.29, "conduction_band_bottom_eV": 1.19}}, "host_static_permittivity_in_r²SCAN_principal_values": [5.8, 14.8, 14.8], "r²SCAN+rVV10": {"moments_and_shares": "within VASP's atomic spheres", "by_charge": {"+1": {"nearest_atoms_Å": {"S": [1.91, 2.73, 2.75, 2.79]}, "largest_move_of_a_host_atom_Å": 0.58, "the_cell's_moment_μB": 0, "highest_filled_orbital": {"eV": -0.21, "percent_on_the_guest": 0}, "lowest_empty_orbital": {"eV": 1.01, "percent_on_the_guest": 4}}, "-1": {"nearest_atoms_Å": {"S": [2.61, 2.61, 2.61, 2.61, 2.62, 2.62]}, "largest_move_of_a_host_atom_Å": 0.25, "the_cell's_moment_μB": 0, "highest_filled_orbital": {"eV": -0.21, "percent_on_the_guest": 4}, "lowest_empty_orbital": {"eV": 1.28, "percent_on_the_guest": 0}}}}, "HSE06": {"moments_and_shares": "Hirshfeld's and Voronoi's, in our DFT code", "by_charge": {"+1": {"nearest_atoms_Å": {"S": [1.91, 2.74, 2.76, 2.79]}, "largest_move_of_a_host_atom_Å": 0.57, "the_cell's_moment_μB": 0, "highest_filled_orbital": {"eV": -0.23, "percent_on_the_guest": 0}, "lowest_empty_orbital": {"eV": 1.41, "percent_on_the_guest": 0}}, "-1": {"nearest_atoms_Å": {"S": [2.62, 2.62, 2.62, 2.62, 2.63, 2.63]}, "largest_move_of_a_host_atom_Å": 0.24, "the_cell's_moment_μB": 0, "highest_filled_orbital": {"eV": -0.25, "percent_on_the_guest": 3}, "lowest_empty_orbital": {"eV": 1.74, "percent_on_the_guest": 0}}}}, "DD-RSH-CAM": {"moments_and_shares": "Hirshfeld's and Voronoi's, in our DFT code", "by_charge": {"+1": {"nearest_atoms_Å": {"S": [1.91, 2.74, 2.76, 2.79]}, "largest_move_of_a_host_atom_Å": 0.57, "the_cell's_moment_μB": 0, "highest_filled_orbital": {"eV": -0.22, "percent_on_the_guest": 0}, "lowest_empty_orbital": {"eV": 1.43, "percent_on_the_guest": 0}}, "-1": {"nearest_atoms_Å": {"S": [2.62, 2.62, 2.62, 2.62, 2.63, 2.63]}, "largest_move_of_a_host_atom_Å": 0.24, "the_cell's_moment_μB": 0, "highest_filled_orbital": {"eV": -0.24, "percent_on_the_guest": 3}, "lowest_empty_orbital": {"eV": 1.74, "percent_on_the_guest": 0}}}}}, "structure": {"host": {"relaxed_in": "r²SCAN+rVV10", "relaxed_by": "our DFT code", "cell": {"a": 3.173, "c": 12.436}, "sites": [["Mo", "2c", "1/3", "2/3", 0.25], ["S", "4f", "1/3", "2/3", 0.6249]], "starting_structure": "a measured one from the Crystallography Open Database"}, "defect_in_r²SCAN+rVV10": {"supercell_vectors_Å": [[9.52, 0.0, 0.0], [4.76, 8.244, 0.0], [0.0, 0.0, 12.436]], "the_16_nearest_atoms_from_the_guest_by_charge_Å": {"+1": [["S", 0.06, 0.0, -1.91], ["S", -1.58, -0.95, 2.01], ["S", 0.07, 1.89, 2.01], ["S", 1.7, -0.94, 2.0], ["S", -3.1, -0.02, -1.49], ["S", -1.51, 2.74, -1.48], ["S", -1.53, -2.73, -1.49], ["Mo", 0.06, -0.01, 3.51], ["S", 1.63, 2.74, -1.49], ["S", 1.65, -2.74, -1.48], ["S", 3.22, -0.02, -1.49], ["Mo", -1.6, -0.96, -3.13], ["Mo", 0.06, 1.93, -3.13], ["Mo", 1.74, -0.97, -3.12], ["S", -3.11, 1.83, 1.92], ["S", 0.06, -3.66, 1.92]], "-1": [["S", 0.0, -1.9, 1.79], ["S", -1.65, 0.95, 1.79], ["S", 1.65, -0.94, -1.79], ["S", 0.0, 1.9, -1.79], ["S", -1.65, -0.95, -1.79], ["S", 1.66, 0.96, 1.79], ["Mo", 0.0, -1.83, -3.29], ["Mo", 1.59, -0.91, 3.28], ["Mo", 0.0, 1.84, 3.28], ["Mo", -1.59, 0.92, -3.28], ["Mo", -1.59, -0.92, 3.29], ["Mo", 1.6, 0.93, -3.29], ["S", 0.0, -3.64, -1.7], ["S", 3.16, -1.82, 1.69], ["S", -3.16, -1.82, 1.7], ["S", -3.16, 1.83, -1.7]]}}}, "notes": {"on all the methods": ["Charges from +1 to −1 were calculated, in a supercell of 54 atoms whose images lie 9.5 Å apart. There, at one mean-value k-point, away from Γ, VASP relaxed 40 defect structures with PBEsol, and then, with r²SCAN+rVV10, the best at each charge that the defect held. A relaxation stops, often at its first step in the second functional, once it is predicted to gain under 4 meV more in the first or 8 meV in the second (16 after its first step), and that gain is counted. One that runs out of steps may have up to 50 meV left. The size correction (after Kumagai and Oba) uses a static permittivity of 5.8 to 14.8 by axis. That correction takes the crystal as uniform, and served for the search's comparisons of sites, structures and spins in PBEsol and r²SCAN+rVV10, and for relaxation energies. For the formation energies and levels it was then replaced, in each functional and supercell, by a like correction for a Gaussian charge in a stack of dielectric slabs, one for each layer, with 0.7 Å of vacuum between them and the same overall permittivities. That includes a dipole across the nearest gap between layers, whose size was matched to the far atoms' potentials. None of the tests against measurements used the slabs. Of the structures in PBEsol, 24 began from random places, at charges of +1 and −1. Where PBEsol left other forms near the best there, the lowest few were relaxed in r²SCAN+rVV10 too. Last, five in PBEsol began from the best structure of a nearby charge. That stage found no clearly lower state that is counted. Since the first supercell's size can decide between close structures, two more of them, at a charge of +1, were relaxed in r²SCAN+rVV10 in a larger one too. No clearly lower state came of that.", "At a charge of −1, it has 6 S at 2.62 Å. At a charge of +1, it has 1 S at 1.91 Å.", "Each layer's mean position in its plane was held, since in a supercell one defect can make whole layers slide, as it couldn't in a large crystal.", "Only its likeliest places and some random ones were calculated, so a lower one may have been missed.", "A guest that takes a host atom's site, and leaves that atom between the others, can count as this defect too, but the search often misses such forms. The values aren't compared with those of the two as separate defects, which may cost less.", "Only the nearest neighbours are listed, so longer bonds may be left out.", "Every value leaves out spin–orbit coupling, which in r²SCAN+rVV10 hardly changes the host's gap.", "The host was relaxed with its symmetry kept. On a coarser k-mesh that both codes took, VASP's gap with the supercell's PAW files differs from our DFT code's in HSE06 by +0.013 eV (+0.9%), and in DD-RSH-CAM by +0.011 eV (+0.7%).", "DD-RSH-CAM's share of exact exchange comes from the electronic permittivity in r²SCAN, and wasn't made self-consistent. Fitted to the screening in the random-phase approximation on r²SCAN's bands, its inverse range is 1.39 Å⁻¹.", "The search can still miss a lower structure. In 91 settled defects of a random sample, twelve further random starting structures at each charge that they held lowered the least energy at some Fermi level by over 0.1 eV in 11, in r²SCAN's first supercell. The median of those falls was 0.4 eV (17% of the gap), and the largest 1.9 eV. Counting unstable charges too, 27 of 424 states fell by over 0.1 eV. This record's values include no such further random structures.", "To scale any error here, 0.1 eV is 6.8% of this crystal's gap in HSE06. The tests and other runs of ours that the methods' notes cite mostly used earlier builds of the programs."], "on r²SCAN+rVV10": ["Aligned by the mean electrostatic potential, HSE06's valence-band top lies 0.29 eV below r²SCAN+rVV10's, and its conduction-band bottom 0.17 eV above r²SCAN+rVV10's, whose gap is 1.02 eV with the supercell's settings. Unless it is said below, a deep level stays put while those edges move, so its depth changes by that edge's shift.", "With r²SCAN+rVV10, VASP also relaxed the states that are stable or nearly so in a larger supercell, of 114 atoms whose images lie 13.8 Å apart, and corrected them likewise. That changed their energies by 0.00 eV at +1, +0.03 eV at 0 and +0.13 eV at −1. In that cell they and the perfect crystal were last relaxed with four k-points in place of one, which by itself changed their energies by up to 0.01 eV. The results include those changes, while the structures are the first cell's. Any other charge takes the change of the nearest one that was repeated. Counting from the valence-band top, the first cell alone gave (+1/−1) at 0.48 eV. A still larger cell might move the formation energy by up to as much again, either way.", "The level (+1/−1) takes more than one electron at once (negative U), and there the charge 0 lies 0.44 eV higher.", "From its element at 0 K, whatever else that would form, it costs 1.20 eV less.", "Cl₂ is taken as no richer than at 1000 K and 1 bar, and all else is at 0 K.", "The supercell's shape and volume were held, and the strain around this Cl reaches its images, so the formation energies may be too high or too low.", "The chemical potentials rest on energies at 0 K in r²SCAN+rVV10, by our DFT code, of the elements, the host and any competing phases, each relaxed within its symmetry and searched for lower magnetic states in small cells. Those phases were picked from lists of known and predicted crystals by earlier calculations and learned potentials' estimates, so one may have been missed. Unmeasured cells that seem to be only the host with a little of the guest weren't counted."], "on HSE06": ["Our DFT code then relaxed the perfect cell and three of the defect's structures in HSE06, on the same lattice but without dispersion forces. The perfect cell's atoms moved by up to 0.02 Å, which gained 0.14 eV, and the defect's structures were given the same moves beforehand. The valence-band top and the gap of 1.35 eV are HSE06's by our DFT code for the crystal's own cell, whose atoms were relaxed likewise, but on a k-mesh and with its symmetry kept. That narrowed the gap by 0.13 eV.", "At each structure's end our DFT code searched for a lower electronic state, with the net spin free. The atoms were held in that search, so it can miss a state that is lower only once they have moved. For the states that count it found none more than 0.03 eV lower.", "With r²SCAN+rVV10, VASP also relaxed the states that are stable or nearly so in a larger supercell, of 114 atoms whose images lie 13.8 Å apart, and corrected them likewise. That changed their energies by 0.00 eV at +1, +0.03 eV at 0 and +0.13 eV at −1. In that cell they and the perfect crystal were last relaxed with four k-points in place of one, which by itself changed their energies by up to 0.01 eV. HSE06 wasn't run in that cell, and its energies at those charges are given the same changes. Any other charge takes the change of the nearest one that was repeated.", "As the Fermi level rises through the gap, the defect's charge goes from +1 to −1. (+1/−1) lies 0.49 eV above the valence-band top and 0.86 eV below the conduction-band bottom. It takes more than one electron at once (negative U), and there the charge 0 lies 0.40 eV higher by a hydrogen-like estimate.", "Counting from the valence-band top, the study from r²SCAN+rVV10's energies, in HSE06's gap of 1.48 eV on r²SCAN's structure, has (+1/−1) at 0.55 eV.", "The defect's own relaxation in HSE06 gained 0.01 eV at +1, 0.01 eV at 0 and 0.01 eV at −1."], "on DD-RSH-CAM": ["Our DFT code then relaxed the perfect cell and three of the defect's structures in DD-RSH-CAM, on the same lattice but without dispersion forces. The perfect cell's atoms moved by up to 0.02 Å, which gained 0.14 eV, and the defect's structures were given the same moves beforehand. The valence-band top and the gap of 1.38 eV are DD-RSH-CAM's by our DFT code for the crystal's own cell, whose atoms were relaxed likewise, but on a k-mesh and with its symmetry kept. That narrowed the gap by 0.11 eV. DD-RSH-CAM's share of exact exchange falls from 100% at short range to 8% at long range, which is the inverse of the crystal's electronic permittivity, and is half way between at 0.3 Å. Where a band edge is made of d levels whose shell isn't full, DD-RSH-CAM's gap can be far too wide: by 1 to 3 eV in the monoxides from MnO to NiO (Liu et al., 2020, J. Phys.: Condens. Matter 32, 015502). In our tests it is 0.7 eV too wide in TiO₂, whose shell is empty, and in LiCoO₂, whose cobalt has no moment, it is 6.5 eV where HSE06 gives 4.2.", "At each structure's end our DFT code searched for a lower electronic state, with the net spin free. The atoms were held in that search, so it can miss a state that is lower only once they have moved. For the states that count it found none more than 0.03 eV lower.", "With r²SCAN+rVV10, VASP also relaxed the states that are stable or nearly so in a larger supercell, of 114 atoms whose images lie 13.8 Å apart, and corrected them likewise. That changed their energies by 0.00 eV at +1, +0.03 eV at 0 and +0.13 eV at −1. In that cell they and the perfect crystal were last relaxed with four k-points in place of one, which by itself changed their energies by up to 0.01 eV. DD-RSH-CAM wasn't run in that cell, and its energies at those charges are given the same changes. Any other charge takes the change of the nearest one that was repeated.", "As the Fermi level rises through the gap, the defect's charge goes from +1 to −1. (+1/−1) lies 0.48 eV above the valence-band top and 0.90 eV below the conduction-band bottom. It takes more than one electron at once (negative U), and there the charge 0 lies 0.39 eV higher by a hydrogen-like estimate.", "Counting from the valence-band top, the study from r²SCAN+rVV10's energies, in HSE06's gap of 1.5 eV, has (+1/−1) at 0.55 eV. That puts (+1/−1) 0.93 eV below HSE06's conduction-band bottom.", "The defect's own relaxation in DD-RSH-CAM gained 0.01 eV at +1, 0.01 eV at 0 and 0.01 eV at −1."]}, "run_times": ["HSE06 single point, with a search for lower states, in our DFT code (54 atoms): 13 s on one H200.", "HSE06 relaxation, with a search for lower states, in our DFT code, 4 runs (54 to 55 atoms): 10 to 17 s each on one H200.", "HSE06 band edges of the host in our DFT code, 2 runs (6 atoms): 7 to 14 s each on 16 vCPUs (AMD EPYC, Intel Xeon).", "HSE06 relaxation of the host's own cell in our DFT code (6 atoms): 13 s on 8 vCPUs (AMD EPYC).", "DD-RSH-CAM single point, with a search for lower states, in our DFT code (54 atoms): 22 s on one H200.", "DD-RSH-CAM relaxation, with a search for lower states, in our DFT code, 4 runs (54 to 55 atoms): 13 to 30 s each on one H200.", "DD-RSH-CAM band edges of the host in our DFT code, 2 runs (6 atoms): 8 to 22 s each on 16 vCPUs (AMD EPYC, Intel Xeon).", "DD-RSH-CAM relaxation of the host's own cell in our DFT code (6 atoms): 11 s on 8 vCPUs (AMD EPYC).", "HSE06 single point of a reference in our DFT code (2 atoms): 5 s on 8 vCPUs (AMD EPYC).", "r²SCAN+rVV10 single point, with a search for lower states, in our DFT code, 3 runs (54 to 55 atoms): 63 to 142 s each on 8 vCPUs (AMD EPYC, Intel Xeon).", "r²SCAN+rVV10 single point of a reference in our DFT code (2 atoms): 4 s on 8 vCPUs (AMD EPYC)."]}